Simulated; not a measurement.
{"formula": "Co3Sn2Se2", "space_group": "R-3m", "property": "a calculation that gave no result", "of": {"calculation": "magnetocrystalline anisotropy", "settings": {"functional": "r2SCAN", "self-consistent": false}}, "method": {"name": "magnetocrystalline anisotropy, for the crystal as relaxed in r²SCAN", "program": "dft"}, "notes": ["The remaining notes are on the crystal's structure and ground state.", "r²SCAN can give a metal moments that are too large, or that the real one lacks, and can choose the wrong order.", "r²SCAN puts the magnetic metals Cr, Fe and Co too low in energy beside many of their compounds, so this crystal's energy above the hull may be too high."], "structure": {"cell": {"a": 5.424, "c": 13.614}, "sites": [["Co", "9d", 0.5, 0, 0.5], ["Sn", "3a", 0, 0, 0], ["Sn", "3b", 0, 0, 0.5], ["Se", "6c", 0, 0, 0.2861]], "relaxed_in": "r²SCAN", "starting_structure": "a calculated one from the Alexandria database"}, "ground_state": {"method": "r²SCAN", "program": "dft", "energy_above_hull_meV_per_atom": 155, "magnetic_order": "ferromagnetic"}, "notes_on_the_results": {"notes": ["The anisotropy is not settled, since the spins' response to spin–orbit coupling comes out unstable. An unstable response may be the method's fault, or the calculated collinear order may be no minimum."]}, "run_times": {"this_calculation": ["r²SCAN single point with force-theorem magnetic anisotropy, stopped by an error, 3 runs (7 atoms, 7×7×7 k-mesh, spin-polarised): 23 to 34 s each on 16 vCPUs (Intel Xeon), summing to 86 s."]}}